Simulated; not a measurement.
{"formula": "Mn3P2", "space_group": "C2/m", "property": "electric field gradients and quadrupole couplings", "method": {"name": "r²SCAN", "program": "dft", "known_error": "In our tests on 74 crystals, none a known magnet or with a U, 83 quadrupole couplings lay typically 10% from the measured ones, but small ones can be far off, and in four salts with nearly degenerate d orbitals Fe's Mössbauer splittings were mostly 1.6 to 3 times too large."}, "notes": ["The gradients are for atoms at rest. Vzz is the tensor's principal value of largest size. A coupling is the size of eQVzz/h, for the isotope's tabulated quadrupole moment Q (Stone, IAEA, INDC(NDS)-0833, 2021). A site's number counts its element's sites in the structure's order.", "The gradients are those of the magnetic state, whose order, uneven filling of the orbitals or slight distortion can give a site a gradient or an asymmetry that the structure's symmetry forbids. Where it makes a site's atoms differ, the largest is given. An NQR line leaves out the hyperfine field of that order, which would split it.", "The remaining notes are on the crystal's structure and ground state.", "r²SCAN can give a metal moments that are too large, or that the real one lacks, and can choose the wrong order.", "r²SCAN's large moments on Mn made several metals' volumes over 5% too large in our tests."], "caution": "Some of these results are doubtful; see the notes after them.", "structure": {"cell": {"a": 12.542, "b": 3.351, "c": 8.842, "beta": 133.07}, "sites": [["Mn", "2a", 0, 0, 0], ["Mn", "2d", 0, 0.5, 0.5], ["Mn", "4i", 0.1216, 0, 0.4153], ["Mn", "4i", 0.2148, 0, 0.8372], ["P", "4i", 0.2507, 0, 0.3209], ["P", "4i", 0.4432, 0, 0.175]], "relaxed_in": "r²SCAN", "starting_structure": "a guess, made by putting other elements into another crystal's structure, and relaxing or resizing it with learned potentials"}, "values": {"sites": {"Mn1": {"Vzz_1e21_V_per_m2": -6.1, "asymmetry": 0.39, "Vzz_axis": "at 24° to its shortest bond (to P)", "isotope": "55Mn", "quadrupole_coupling_size_MHz": 48.7, "highest_NQR_line_MHz": 14.2}, "Mn2": {"Vzz_1e21_V_per_m2": 2.35, "asymmetry": 0.06, "Vzz_axis": "at 59° to its shortest bond (to P)", "isotope": "55Mn", "quadrupole_coupling_size_MHz": 18.7, "highest_NQR_line_MHz": 5.62}, "Mn3": {"Vzz_1e21_V_per_m2": -4.38, "asymmetry": 0.37, "Vzz_axis": "at 14° to its shortest bond (to P)", "isotope": "55Mn", "quadrupole_coupling_size_MHz": 34.9, "highest_NQR_line_MHz": 10.2}, "Mn4": {"Vzz_1e21_V_per_m2": -3.62, "asymmetry": 0.13, "Vzz_axis": "towards a neighbouring P", "isotope": "55Mn", "quadrupole_coupling_size_MHz": 28.9, "highest_NQR_line_MHz": 8.65}, "P1": {"Vzz_1e21_V_per_m2": -1.52, "asymmetry": 0.73}, "P2": {"Vzz_1e21_V_per_m2": -2.52, "asymmetry": 0.4}}}, "ground_state": {"method": "r²SCAN", "program": "dft", "energy_above_hull_meV_per_atom": 0, "magnetic_order": "antiferromagnetic"}, "notes_on_the_results": {"notes": ["By Löwdin's projections, Mn1's d orbitals hold 5.60 electrons, and dxy + dx²−y² − (dxz + dyz)/2 − dz² is −0.14, with z along the axis of Vzz; Mn3's d orbitals hold 5.85 electrons, and dxy + dx²−y² − (dxz + dyz)/2 − dz² is −0.20, with z along the axis of Vzz; Mn4's d orbitals hold 5.74 electrons, and dxy + dx²−y² − (dxz + dyz)/2 − dz² is −0.15, with z along the axis of Vzz. These counts move charge from anions to cations, so they compare only between sites with like neighbours, and to about 0.03 electron. A positive imbalance makes Vzz more positive, but uneven p orbitals, which aren't counted, often outweigh it.", "At P1 and P2, a coarser mesh of k-points may change the gradient by up to a quarter, or by 0.04 × 10²¹ V/m² where it is small."]}, "run_times": {"this_property": ["r²SCAN single point with electric field gradients, 2 runs (20 atoms, spin-polarised): 1.9 min (320 k-points) and 5.9 min (650 k-points) on 16 vCPUs (Intel Xeon).", "r²SCAN single point (20 atoms, 378 k-points, spin-polarised): 77 s on 16 vCPUs (AMD EPYC).", "Together these used 2.4 vCPU-hours."]}}